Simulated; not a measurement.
{"formula": "Sr3(PO4)2", "space_group": "R-3m", "property": "the elastic constants, and the bulk, shear and Young's moduli", "method": {"name": "small strains, starting from the crystal as relaxed in SCAN", "program": "VASP 6.6.1", "run_in": "SCAN", "as_run": ["VASP strained the relaxed crystal, in SCAN."], "in_general": "The cell is strained slightly along each independent direction, its atoms are relaxed, and the elastic constants are read from the stresses, in the ground state's own method and magnetic order. The moduli are Hill's means for a dense polycrystal at 0 K. They say how a perfect crystal gives at first, and nothing of when it yields or breaks. Our DFT code, VASP or ABINIT gives the forces and stresses, and our own scripts fit the constants to them. Outside our DFT code they also relax the atoms, and they correct VASP's stress for its cutoff."}, "notes": ["VASP strained the relaxed crystal, in SCAN."], "caution": "Some of these results are doubtful; see the notes after them.", "values": {"bulk_modulus_in_GPa": null, "shear_modulus_in_GPa": null, "Young's_modulus_in_GPa": null}, "structure": {"cell": {"a": 5.364, "c": 19.756}, "sites": [["Sr", "3a", 0, 0, 0], ["Sr", "6c", 0, 0, 0.2062], ["P", "6c", 0, 0, 0.4066], ["O", "6c", 0, 0, 0.3293], ["O", "18h", 0.1564, 0.8436, 0.5668]], "relaxed_in": "SCAN", "starting_structure": "a measured one from the Crystallography Open Database"}, "notes_on_the_results": {"notes": ["Stiffness: no reliable result. Two cells with opposite strains lie on average 0.10 meV per atom lower than they would if their stress were linear in the strain, so the stresses give no reliable elastic constants. That happens where the atoms are about to shift off their places, and any strain of that kind tips them.", "A linear fit to the stresses all the same gives, in GPa, C₁₁ = 173, C₁₂ = 74.4, C₁₃ = 60.7, C₃₃ = 222, C₄₄ = 53.1, C₁₄ = −4.8 (atoms relaxed under strains of about 1%, x along a and y in the plane of a and b). Hill's mean of those gives a bulk modulus of 106 GPa and a shear modulus of 55.0 GPa. These numbers may be far off, and don't count as results."]}, "run_times": {"this_calculation": ["The learned potential PET-OMat, finite-difference Hessian to precondition DFT's relaxation, 5 runs (13 atoms): 7 to 10 s each on 4 vCPUs, summing to 44 s.", "VASP, SCAN relaxation in a fixed cell for the elastic constants, 5 runs (13 atoms, 128 k-points): from 3.4 min (3 steps) to 14 min (12 steps) on 16 vCPUs, summing to 47 min.", "Together these used 13 vCPU-hours."]}}